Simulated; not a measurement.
{"series": "Core levels of the products of the adsorption of SiH3 on Ru(0001)", "what_changes": "how the surface is ended", "about": "These values are gathered from the members' own records, and the series may have further members that aren't given here. A pair of members is compared in the methods that have both. The methods disagree on it if two put it in opposite orders, each by more than any stated margin, and it's otherwise too close to tell if one is within that margin. Signs are counted likewise. A percentage is null where the mean size is within the margin. Agreement between methods doesn't show that they're right.", "quantities": [{"quantity": "Si 2p3/2 binding energy from the Fermi level, in eV", "methods_and_checks": ["Plane-wave PAW DFT in VASP 6.6.1, as the difference of total energies with and without a core hole, corrected on a surface for the hole's periodic images. Each functional takes the same structure, which r²SCAN+rVV10 in our DFT code relaxed, mostly from a learned potential's proposal. Each element's binding energies are tied to one measured line, so the functionals' agreement on their size shows little, and it's their changes between members that test them. The runs have a frozen core, and on our test molecules r²SCAN's 2p shifts of Al, Si, P and S were on average 6 to 7% larger than all-electron PySCF's, by up to 0.6 eV, and some metals' were off by as large a share or more. A small shift whose initial- and final-state parts nearly cancel can be off by a larger one. A member with unlike atoms of an element gives the sort that its note names. Unless the quantity names an element, that atom can be of another element from one member to the next, as the one that binds comes first. Outside metals each face has its own zero, its vacuum level, so a change of binding energy between faces includes that of their potentials, and spectra wouldn't show it as it stands. Members can differ in their site and coverage, and their own records have the known errors."], "members": [{"member": "bare Ru(0001)", "note": "2p3/2 of Si in SiH, bonded to H, and to 3 Ru of the surface; its sort is unchecked against measurements", "r²SCAN": 98.82, "RPBE": 98.9, "PBEsol": 99.0}, {"member": "Ru(0001), with a quarter layer of O in hcp hollows (2×2)", "note": "2p3/2 of Si in SiH2, bonded to 2 H, and to O and 2 Ru of the surface; its sort is unchecked against measurements", "r²SCAN": 99.73, "RPBE": 99.76, "PBEsol": 99.77}], "agreement": {"margin": 0.1, "all methods": {"on_each_member's_sign": {"agree": 2, "disagree": 0}, "on_each_pair's_order": {"agree": 1, "disagree": 0}}, "RPBE against r²SCAN": {"on_each_member's_sign": {"agree": 2, "disagree": 0}, "on_each_pair's_order": {"agree": 1, "disagree": 0}, "mean_difference": 0.055, "mean_absolute_difference_as_percent_of_the_mean_size": 0.1, "mean_absolute_difference_in_changes_between_members_as_percent_of_their_mean_size": 5.5}, "PBEsol against r²SCAN": {"on_each_member's_sign": {"agree": 2, "disagree": 0}, "on_each_pair's_order": {"agree": 1, "disagree": 0}, "mean_difference": 0.11, "mean_absolute_difference_as_percent_of_the_mean_size": 0.1, "mean_absolute_difference_in_changes_between_members_as_percent_of_their_mean_size": 15.4}}}, {"quantity": "shift from the substrate's own line, of a surface atom that the species has changed, in eV", "methods_and_checks": ["Plane-wave PAW DFT in VASP 6.6.1, as the difference of total energies with and without a core hole, corrected on a surface for the hole's periodic images. Each functional takes the same structure, which r²SCAN+rVV10 in our DFT code relaxed, mostly from a learned potential's proposal. Each element's binding energies are tied to one measured line, so the functionals' agreement on their size shows little, and it's their changes between members that test them. The runs have a frozen core, and on our test molecules r²SCAN's 2p shifts of Al, Si, P and S were on average 6 to 7% larger than all-electron PySCF's, by up to 0.6 eV, and some metals' were off by as large a share or more. A small shift whose initial- and final-state parts nearly cancel can be off by a larger one. A member with unlike atoms of an element gives the sort that its note names. Unless the quantity names an element, that atom can be of another element from one member to the next, as the one that binds comes first. Outside metals each face has its own zero, its vacuum level, so a change of binding energy between faces includes that of their potentials, and spectra wouldn't show it as it stands. Members can differ in their site and coverage, and their own records have the known errors."], "members": [{"member": "bare Ru(0001)", "note": "3d5/2 of surface Ru bonded to H and 9 Ru, and to Si of the species; its sort is unchecked against measurements", "r²SCAN": -0.36, "RPBE": -0.36, "PBEsol": -0.37}, {"member": "Ru(0001), with a quarter layer of O in hcp hollows (2×2)", "note": "3d5/2 of surface Ru bonded to H and 9 Ru, and to Si of the species; its sort is unchecked against measurements", "r²SCAN": -0.28, "RPBE": -0.26, "PBEsol": -0.27}], "agreement": {"margin": 0.1, "all methods": {"on_each_member's_sign": {"agree": 2, "disagree": 0}, "on_each_pair's_order": {"agree": 0, "disagree": 0, "too_close_to_tell": 1}}, "RPBE against r²SCAN": {"on_each_member's_sign": {"agree": 2, "disagree": 0}, "on_each_pair's_order": {"agree": 0, "disagree": 0, "too_close_to_tell": 1}, "mean_difference": 0.01, "mean_absolute_difference_as_percent_of_the_mean_size": 3.1, "mean_absolute_difference_in_changes_between_members_as_percent_of_their_mean_size": null}, "PBEsol against r²SCAN": {"on_each_member's_sign": {"agree": 2, "disagree": 0}, "on_each_pair's_order": {"agree": 0, "disagree": 0, "too_close_to_tell": 1}, "mean_difference": 0.0, "mean_absolute_difference_as_percent_of_the_mean_size": 3.1, "mean_absolute_difference_in_changes_between_members_as_percent_of_their_mean_size": null}}}]}